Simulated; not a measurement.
{"formula": "BaSr3Sn4O12", "space_group": "Pm", "property": "effective masses", "method": {"name": "r²SCAN without spin–orbit coupling or phonons, as the bare bands' conductivity masses, averaged over each edge's carriers at 300 K", "program": "The DFT code and BoltzTraP2 26.3.1", "known_error": "In our tests against HSE06 with spin–orbit coupling, r²SCAN's mean masses were 8% off for the electrons of 12 semiconductors and 13% off for the holes of nine, which were mostly too light."}, "notes": ["A carrier's mass is the harmonic mean over directions.", "The distance to the next band is the least at one k-point, among the states within 0.1 eV of the edge.", "The calculated cell is nearly 2 copies of a smaller one. That folds the bands, so the next band can be the same one, brought from another wavevector.", "The remaining notes are on the crystal's structure and ground state.", "The gap of an oxide of Zn, Cd, In or tetravalent Sn in r²SCAN is often half the real one."], "values": {"electron_mass_mₑ": 0.33, "electron_masses_by_direction_mₑ": {"at 8° from c": 0.3, "along b": 0.34, "at 8° from the normal to the bc plane": 0.35}, "electron_density_of_states_mass_mₑ": 0.33, "effective_density_of_conduction_states_at_300_K_per_cm3": 4.7e+18, "distance_to_the_next_conduction_band_eV": 3.05, "hole_mass_mₑ": 2.2, "hole_masses_by_direction_mₑ": {"along [101]": 1.8, "along b": 2.1, "along [10−1]": 2.8}, "hole_density_of_states_mass_mₑ": 4.0, "effective_density_of_valence_states_at_300_K_per_cm3": 2e+20, "distance_to_the_next_valence_band_eV": 0.01}, "structure": {"cell": {"a": 5.768, "b": 8.126, "c": 5.757, "beta": 89.8}, "sites": [["Ba", "1a", 0.0054, 0, 0.0071], ["Sr", "1a", 0.4963, 0, 0.5182], ["Sr", "1b", -0.0022, 0.5, 0.9775], ["Sr", "1b", 0.5023, 0.5, 0.4823], ["Sn", "2c", 0.5017, 0.2524, 0.9992], ["Sn", "2c", 1.0019, 0.252, 0.4964], ["O", "1a", 0.544, 0, 0.9779], ["O", "1a", 0.9403, 0, 0.5023], ["O", "1b", 0.0625, 0.5, 0.4958], ["O", "1b", 0.4382, 0.5, 0.0192], ["O", "2c", 0.2341, 0.232, 0.7658], ["O", "2c", 0.2809, 0.2168, 0.2769], ["O", "2c", 0.7312, 0.2866, 0.7273], ["O", "2c", 0.7754, 0.2822, 0.2247]], "relaxed_in": "r²SCAN", "starting_structure": "a calculated one from the Materials Project"}, "ground_state": {"method": "r²SCAN", "program": "dft", "energy_above_hull_meV_per_atom": 10, "magnetic_order": "none"}, "run_times": {"this_property": ["r²SCAN single point with band energies, 6 runs (20 atoms, 36 k-points): from 18 s (bands at 65 k-points) to 43 s (bands at 320 k-points) on 16 vCPUs (AMD EPYC), summing to 3.0 min.", "BoltzTraP2, band interpolation and Boltzmann transport (20 atoms, 7 bands, 690 irreducible k-points): 33 s on 4 vCPUs (AMD EPYC).", "Together these used 50 vCPU-minutes."]}}